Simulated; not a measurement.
{"formula": "MgCdO2", "space_group": "R-3m", "property": "surface energy and band edges", "of": {"face": "(1 0 -1 7)", "termination": "half a plane of Cd, with O at 0.56 Å beneath it as cut"}, "method": {"name": "r²SCAN on a slab, with HSE06 for the band edges that are marked so", "program": "dft", "known_error": "In our tests on ten faces, ionisation energies were on average 0.4 eV off in HSE06 and 0.8 in r²SCAN, and up to 1.1 and 1.7 too low (MgO), and seven faces' affinities 0.3 and 0.4 eV off on average, and up to 0.9 and 1.2; the surface energy is untested."}, "notes": ["The band edges are the crystal's own, and leave out the face's states in the gap.", "The cut leaves half of one plane on each side, and a face that ends in a whole plane can have very different values.", "The cut breaks 19.4 Cd–O (2.34 Å) and 7.7 Mg–O (2.14 Å) bonds per nm², for the two new faces together.", "The slab is bare and stoichiometric. A learned potential (PET-OMat) chose its cut and starting positions, from which r²SCAN relaxed it, with its middle held. A reconstruction may have been missed.", "The remaining notes are on the crystal's structure and ground state.", "The gap of an oxide of Zn, Cd, In or tetravalent Sn in r²SCAN is often half the real one."], "values": {"surface_energy_J_per_m2": 1.33, "ionisation_energy_eV": 4.93, "electron_affinity_eV": 2.86, "ionisation_energy_hse06_eV": 5.39, "electron_affinity_hse06_eV": 2.46, "gap_at_face_eV": 1.42, "empty_surface_states_below_conduction_bottom_eV": 0.65, "tensile_surface_stress_averaged_over_directions_N_per_m": 1.5, "outer_atoms_move_out_from_slab_middle_A": {"Cd": -0.06}}, "structure": {"cell": {"a": 3.139, "c": 15.717}, "sites": [["Mg", "3a", 0, 0, 0], ["Cd", "3b", 0, 0, 0.5], ["O", "6c", 0, 0, 0.2604]], "relaxed_in": "r²SCAN", "starting_structure": "a calculated one from the Open Quantum Materials Database", "slab": {"atoms": 80, "thickness_A": 17.3, "surface_cell": {"a": 6.28, "b": 8.37, "gamma": 100.8}}}, "ground_state": {"method": "r²SCAN", "program": "dft", "energy_above_hull_meV_per_atom": 59, "magnetic_order": "none"}, "notes_on_the_results": {"notes": ["Another cut of this face gives 1.24 J/m², as the mean of its two sides."]}, "run_times": {"this_property": ["The learned potential PET-OMat, first guess at the structure, which DFT may not use (4 atoms): 8 s on 4 vCPUs (AMD EPYC).", "The learned potential PET-OMat, screening and relaxations of candidate slabs, 3 runs (at most 128 atoms): from 36 s (1 face) to 2.5 min (13 faces) on 16 vCPUs (AMD EPYC), summing to 3.8 min.", "r²SCAN relaxation in a fixed cell (28 atoms, 18 k-points, cell with vacuum, 4 steps): 37 s on 4 vCPUs (Intel Xeon Platinum 8488C).", "r²SCAN single point, 2 runs: 4 s (4 atoms, 308 k-points) and 80 s (28 atoms, 28 k-points, cell with vacuum) on 4 vCPUs.", "r²SCAN relaxation in a fixed cell, 7 runs (cell with vacuum): from 12 s (24 atoms, 18 k-points, 5 steps) to 50 s (80 atoms, 6 k-points, 6 steps) on 16 vCPUs (AMD EPYC), summing to 3.0 min.", "r²SCAN single point, 9 runs (cell with vacuum): from 10 s (56 atoms, 4 k-points) to 49 s (80 atoms, 12 k-points) on 16 vCPUs (AMD EPYC), summing to 3.5 min.", "r²SCAN single point, 5 runs: from 6 s (4 atoms, 280 k-points) to 20 s (24 atoms, 28 k-points, cell with vacuum) on 4 vCPUs (AMD EPYC), summing to 60 s.", "r²SCAN single point with band energies, 4 runs (cell with vacuum): from 17 s (32 atoms, 28 k-points, bands at 37 k-points) to 1.8 min (80 atoms, 12 k-points, bands at 20 k-points) on 16 vCPUs (AMD EPYC), summing to 3.7 min.", "r²SCAN single point with band energies, 2 runs (4 atoms, bands at 1 k-point): 3 s (256 k-points) and 4 s (196 k-points) on 4 vCPUs (AMD EPYC).", "HSE06 single point with band energies (4 atoms, 256 k-points, bands at 2 k-points): 4 s on 16 vCPUs (AMD EPYC).", "HSE06 single point, 4 runs (cell with vacuum): from 26 s (28 atoms, 8 k-points) to 51 s (56 atoms, 4 k-points) on 16 vCPUs (AMD EPYC), summing to 2.6 min.", "Together these used 4.7 vCPU-hours.", "These runs were for 4 cuts of its faces together."]}}